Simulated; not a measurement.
{"formula": "Sr2FeIr2", "space_group": "Immm", "property": "orbital make-up of the electronic states", "method": {"name": "r²SCAN, with Löwdin's projections of the states", "program": "our DFT code", "known_error": "In our tests on 61 crystals, our DFT code and VASP agreed within 0.05 eV on a centre and 1 point on a share nine times in ten, but another choice of orbitals often changes a share by 10 to 60% of itself, and typically moves a centre by 0.1 eV, or by 0.3 for an early metal's d and 0.7 for a metal's p."}, "notes": ["Our DFT code projects the states on free atoms' orbitals, made orthogonal by Löwdin's method, and our own script averages over energy, so counts and shares are approximate.", "A shell's centre is the mean energy of the middle 80% of its filled states, over all its element's atoms, and its marks are the means around their 10% and 90% points. Its count includes its share of the bonds, so a formally empty shell has one too.", "Energies are from the Fermi level, and states are counted down to −12 eV. A shell may have gaps between its marks, so its centre is a mean and needn't be a level. Weight in a distant band can pull a mark far out, and the centre too.", "Densities of states are of both spins, and are converged to about 5%, except beside narrow peaks and in dips. Those at the Fermi level are averaged over about 0.1 eV, so beside a steep edge they take in its tail.", "The rest of the states lies in shells that aren't named, such as most elements' outer s, or in no orbital, as between the atoms. Most metals' empty p shells aren't projected on, so their neighbours' counts and shares take in part of that weight.", "The empty d shell of Sr is projected on for the shares, and not for the counts.", "The d shell of Sr is wide enough to take in part of the neighbours' states, so its weight at the Fermi level can be too high.", "These states are calculated without spin–orbit coupling, which would split Ir 5d.", "The remaining notes are on the crystal's structure and ground state.", "r²SCAN puts the magnetic metals Cr, Fe and Co too low in energy beside many of their compounds, so one that has been made can seem unstable, most of all where that element is among its competing phases.", "r²SCAN can give a metal moments that are too large, or that the real one lacks, and can choose the wrong order."], "values": {"filled_shells": {"Fe 3d": {"electrons_per_atom": 6.6, "centre_eV": -3.08, "lower_mark_eV": -4.4, "upper_mark_eV": -0.8}, "Ir 5d": {"electrons_per_atom": 8.4, "centre_eV": -2.51, "lower_mark_eV": -4.2, "upper_mark_eV": -1.0}}, "states_at_the_fermi_level_per_eV_per_atom": 0.47, "mean_states_per_eV_per_atom_in_ranges_from_the_fermi_level": {"−1.5 to 0 eV": 0.68, "−0.3 to 0 eV": 0.66, "0 to 0.3 eV": 0.52, "0 to 1.5 eV": 0.77}, "shares_at_the_fermi_level_percent": {"Ir 5d": 42, "Sr 4d": 19, "Fe 3d": 18, "the rest": 21}, "states_at_the_fermi_level_per_eV_per_atom_of_its_element": {"Sr 4d": 0.22, "Fe 3d": 0.43, "Ir 5d": 0.49}}, "structure": {"cell": {"a": 4.26, "b": 5.377, "c": 9.751}, "sites": [["Sr", "4i", 0, 0, 0.3007], ["Fe", "2b", 0, 0.5, 0.5], ["Ir", "4g", 0, 0.2595, 0]], "relaxed_in": "r²SCAN", "starting_structure": "a calculated one from the Alexandria database"}, "ground_state": {"method": "r²SCAN", "program": "our DFT code", "energy_above_hull_meV_per_atom": 77, "magnetic_order": "ferrimagnetic"}, "notes_on_the_results": {"notes": ["Within 1.5 eV of the Fermi level the density of states, per eV and atom and averaged over about 0.1 eV, is highest (1.08) at +1.45 eV. Within 1.5 eV of the Fermi level it is lowest (0.45) at +0.05 eV."]}, "run_times": {"this_property": ["Our DFT code, r²SCAN single point with density of states, 2 runs (10 atoms, 294 k-points, 1,440-point k-mesh for the density of states, spin-polarised): 77 s to 3.1 min each on 16 vCPUs.", "Of these, the runs added for the analysis of the shells (methods run: r²SCAN) used 50 vCPU-minutes.", "Of these, the runs added for the analysis of the Fermi level (methods run: r²SCAN) used 21 vCPU-minutes.", "A calculation may also rest on runs that weren't added for it."]}}